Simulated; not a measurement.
{"formula": "Y3Mg3Pd2Al", "space_group": "P-62m", "property": "Bader charges", "method": {"name": "r²SCAN, with Bader's analysis of the density", "program": "our DFT code", "known_error": "In our tests on over 100 crystals, our DFT code's and VASP's mean charges of an element differed by 0.01 e in the median, and by about 0.3 e at most, in perchlorates, where our DFT code's match a calculation with all the electrons."}, "notes": ["A Bader charge is not an oxidation state: in a salt it's usually smaller, and in an alloy it also counts how the atoms share the space.", "Our own script averages the atoms' charges, and gives any maximum of the density on a bond between two like atoms of a non-metal or metalloid to those atoms.", "Electrons between the atoms, as in an electride, count as an atom's unless the density has a maximum there."], "values": {"mean_charges_e": {"Y": 1.55, "Mg": 1.31, "Pd": -2.74, "Al": -3.11}, "mean_basin_volumes_Å3": {"Y": 17.9, "Mg": 8.4, "Pd": 38.7, "Al": 45.0}}, "structure": {"cell": {"a": 7.473, "c": 4.159}, "sites": [["Y", "3f", 0.42, 0, 0], ["Mg", "3g", 0.7506, 0, 0.5], ["Pd", "2d", "1/3", "2/3", 0.5], ["Al", "1a", 0, 0, 0]], "relaxed_in": "r²SCAN", "starting_structure": "a calculated one from the Open Quantum Materials Database"}, "ground_state": {"method": "r²SCAN", "program": "our DFT code", "energy_above_hull_meV_per_atom": 59, "magnetic_order": "none"}, "run_times": {"this_property": ["Our DFT code, r²SCAN single point with Bader charges (9 atoms, 588 k-points): 15 s on 4 vCPUs (AMD EPYC)."]}}